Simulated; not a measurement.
{"material": "amorphous La₂O₃", "defect": "interstitial H", "method": "These results are calculated by density functional theory, in the hybrid HSE06 unless a key names another functional. The film is modelled by 6 periodic cells, with no surface, which were chosen from 9 for a low energy and a wide gap. First the learned potential PET-MAD-S 1.6 quenched them from the melt at about 400 K/ps, with springs to keep hot anions from pairing. r²SCAN then aged each by keeping whichever of over 100 local disturbances lowered it, and r²SCAN+rVV10 relaxed it to zero stress. Plain r²SCAN then relaxed its atoms once more. Each site is a random hollow of a cell. The film only relaxes about the defect, and isn't melted or annealed with it, so an impurity that was there during growth may be bonded otherwise. The search can move the defect by a bond or more, and to another place at each charge. Our plane-wave PAW DFT code relaxed each charge at fixed volume and spin, first in r²SCAN (500 eV) from distorted starts and from the neighbouring charges' structures, and then in HSE06 (450 eV) from the best of those, at Γ. Spin–orbit coupling and zero-point motion are left out. Charged cells have Kumagai and Oba's correction, and vertical levels that of Gake et al., both in our own code, with the film's dielectric constants from perturbation theory in r²SCAN, at Γ in one to three of its cells.", "known_error": "In our tests, mostly on vacancies, H and main-group guests in oxides and nitrides, a site's thermodynamic level in HSE06 moved by 0.05 eV in VASP at the same structures (root mean square), by 0.2 in a cell four times as large, and by 0.2 with 60% more starts, which moved a mean of six sites by 0.1. Most hardly moved, and a few by 1 eV or more. Those starts moved HSE06's vertical levels by 0.4 eV, and formation energies in both HSE06 and r²SCAN by 0.2, apart from two sites in Si₃N₄. Where we compared them, HSE06's gaps of such cells lay from about 1.5 eV under measured ones (SiO₂ and AlN) to about 1 over (Nb₂O₅), so whether a level near an edge is in a real film's gap isn't settled.", "check_against_measurements": "In HSE06, eleven vertical levels in amorphous oxides were 0.9 eV from measured absorption, photoemission and detrapping energies (root mean square), which misses our bar of 0.6, though an absorption also has the attraction that these leave out. The error in a change was 1.2 eV, against 2.1 for predicting none. HSE06's thermodynamic levels in two silicate glasses failed against redox potentials in melts: under 80% of pairs were in order, and changes were worse than predicting none. A melt compensates each charge and these cells don't, and the errors follow the defect's charge, by about 1 eV for each unit.", "definitions": "A level is the Fermi level at which two relaxed charges are equal in energy, whatever barrier lies between them. A vertical level keeps the atoms of its first charge, and has no attraction between electron and hole. Each method's edges are its own highest filled and lowest empty levels of the same cell with nothing added. They can be tail states, and they and the film's own traps can lie on the miscoordinated atoms that a fast quench leaves. U is the level at which a charge gains an electron less that at which it loses one. It is given only at sites where every carrier is on or beside the defect, so its mean needn't be the difference of the mean levels. A carrier counts as spread if under about half of it lies in a sphere of 15 atoms' volume. So small a cell can't hold a shallow, hydrogen-like state. A state with no unpaired electron is spin-restricted. Each method has its own state of each charge, which is the lowest that it found, except that one with a spread carrier has to be 0.7 eV lower to count, and one with a carrier trapped elsewhere 0.5 eV. Charges that weren't tried can be lower, as the film itself can trap further carriers. A bond is any contact within 0.45 Å of the covalent radii's sum that no third atom bridges at over 80°. Formation energies have the Fermi level at the method's own valence edge, and exchange atoms with H₂ molecules. They leave out what the glass itself gained, where undoing the defect shows a gain. An atom's spin or share is that in its Voronoi cell.", "charges_tried": ["+1", "0", "−1"], "site": "5 of 12", "place_angstrom": [8.03, 10.97, 0.38], "the_host_cells_atoms_by_number_of_bonds_in_r2scan": {"La": {"5": 8, "6": 17, "7": 15, "8": 2}, "O": {"3": 3, "4": 47, "5": 12, "6": 1}}, "structure_before_relaxing_made_from_the_r2scan_host": {"lattice_angstrom": [[12.421, 0.421, 0.186], [0.425, 12.312, 0.241], [0.185, 0.238, 12.143]], "positions_angstrom": {"La1": [4.16, 7.69, 5.84], "La2": [9.65, 11.9, 9.86], "La3": [10.95, 7.91, 4.19], "La4": [7.41, 8.99, 4.88], "La5": [1.46, 9.87, 4.12], "La6": [0.98, 8.54, 7.6], "La7": [1.62, 6.64, 2.17], "La8": [3.49, 9.17, 10.96], "La9": [10.35, 8.55, 9.67], "La10": [2.48, 11.75, 0.96], "La11": [3.89, 10.97, 7.68], "La12": [0.43, 1.17, 6.45], "La13": [2.88, 1.97, 9.9], "La14": [11.09, 0.85, 3.43], "La15": [5.96, 11.67, 10.76], "La16": [8.38, 11.49, 2.75], "La17": [4.83, 6.02, 12.04], "La18": [8.47, 5.75, 6.68], "La19": [6.52, 2.39, 9.13], "La20": [6.88, 8.6, 8.55], "La21": [10.77, 6.17, 0.32], "La22": [4.8, 8.68, 2.32], "La23": [4.47, 5.54, 8.35], "La24": [11.04, 4.44, 4.1], "La25": [4.81, 12.5, 3.65], "La26": [1.34, 4.95, 6.2], "La27": [11.62, 10.38, 1.04], "La28": [1.58, 5.58, 10.2], "La29": [1.01, 11.6, 9.94], "La30": [7.2, 2.44, 3.92], "La31": [7.65, 8.65, 12.23], "La32": [7.83, 6.08, 2.73], "La33": [10.48, 10.85, 6.29], "La34": [9.29, 2.31, 6.63], "La35": [1.57, 3.12, 1.08], "La36": [8.09, 5.39, 10.48], "La37": [11.13, 4.41, 8.86], "La38": [4.08, 2.4, 6.28], "La39": [5.24, 2.47, 0.69], "La40": [7.07, 12.0, 6.69], "La41": [11.02, 2.14, 12.18], "La42": [4.62, 4.96, 3.65], "O43": [3.0, 7.71, 3.79], "O44": [6.21, 4.19, 10.94], "O45": [0.93, 1.55, 11.61], "O46": [8.65, 6.51, 12.48], "O47": [6.22, 6.57, 7.38], "O48": [10.91, 5.13, 6.61], "O49": [0.17, 11.58, 5.33], "O50": [8.94, 6.93, 8.77], "O51": [10.26, 6.12, 2.58], "O52": [5.58, 9.43, 6.55], "O53": [8.47, 3.92, 8.38], "O54": [4.4, 3.28, 8.46], "O55": [2.92, 3.92, 11.28], "O56": [3.86, 4.99, 5.91], "O57": [12.84, 6.0, 4.26], "O58": [6.54, 7.21, 10.6], "O59": [2.16, 9.82, 9.03], "O60": [6.74, 2.1, 6.32], "O61": [6.37, 0.97, 2.03], "O62": [1.81, 2.81, 5.64], "O63": [5.86, 7.16, 4.21], "O64": [1.36, 10.24, 11.85], "O65": [5.23, 9.75, 0.22], "O66": [5.13, 9.86, 9.39], "O67": [8.86, 0.67, 4.42], "O68": [4.46, 12.48, 5.9], "O69": [12.52, 8.84, 2.68], "O70": [11.47, 10.37, 8.65], "O71": [3.43, 11.86, 10.85], "O72": [0.65, 5.27, 0.39], "O73": [5.96, 6.87, 1.39], "O74": [3.56, 6.82, 10.21], "O75": [2.58, 9.47, 6.21], "O76": [9.76, 10.01, 4.17], "O77": [1.96, 0.55, 8.1], "O78": [4.83, 2.62, 4.08], "O79": [1.05, 4.01, 8.54], "O80": [11.15, 2.11, 8.19], "O81": [6.52, 4.14, 2.39], "O82": [6.75, 11.35, 4.43], "O83": [8.04, 13.15, 10.68], "O84": [10.39, 4.28, 11.19], "O85": [0.61, 11.32, 2.32], "O86": [4.95, 1.61, 10.93], "O87": [12.11, 9.07, 5.85], "O88": [11.63, 2.87, 2.13], "O89": [8.2, 9.97, 10.22], "O90": [8.64, 4.17, 4.69], "O91": [7.45, 9.22, 2.36], "O92": [10.29, 12.47, 1.75], "O93": [10.29, 8.6, -0.15], "O94": [3.28, 4.7, 1.86], "O95": [2.38, 6.64, 7.57], "O96": [11.16, 2.42, 5.19], "O97": [3.21, 1.4, 1.52], "O98": [11.44, 12.35, 11.29], "O99": [5.79, 12.6, 8.54], "O100": [9.22, 12.53, 7.67], "O101": [3.27, 7.61, 0.82], "O102": [3.46, 10.71, 2.91], "O103": [8.82, 7.14, 4.86], "O104": [11.84, 6.82, 9.96], "O105": [8.43, 9.8, 6.94], "H106": [8.03, 10.97, 0.38]}}, "gap_in_hse06_ev": 4.7, "gap_in_r2scan_ev": 3.69, "levels": [{"charges": "+1/0", "above_valence_edge_in_hse06_ev": 3.84, "below_conduction_edge_in_hse06_ev": 0.85, "above_valence_edge_in_r2scan_ev": 3.08}, {"charges": "0/−1", "above_valence_edge_in_hse06_ev": 2.53, "below_conduction_edge_in_hse06_ev": 2.17, "above_valence_edge_in_r2scan_ev": 1.7}, {"charges": "+1/−1", "above_valence_edge_in_hse06_ev": 3.19, "below_conduction_edge_in_hse06_ev": 1.51, "above_valence_edge_in_r2scan_ev": 2.39}], "vertical_levels": [{"from_charge": "−1", "to_charge": "0", "above_valence_edge_in_hse06_ev": 0.03, "below_conduction_edge_in_hse06_ev": 4.67}], "u_by_charge_in_hse06_ev": {"0": -1.31}, "states_in_hse06": [{"charge": "+1", "unpaired_electrons": 0, "carriers": "on or beside the defect", "lowest_of_the_charges_tried_at_fermi_levels": "below 3.19 eV", "formation_energy_in_hse06_ev": -3.26, "formation_energy_in_r2scan_ev": -2.47, "correction_included_in_hse06_ev": 0.07, "bonds_of_the_added_H": "O at 0.96 Å", "other_minima": [{"uncorrected_energy_over_this_in_hse06_ev": 0.11, "unpaired_electrons": 0}], "unpaired_electrons_tried_in_either_method": [0], "starts": {"HSE06": 4, "r²SCAN": 26}, "largest_force_ev_per_angstrom": 0.027, "relaxed_positions_of_atoms_that_moved_over_0.15_angstrom": {"La2": [9.54, 11.98, 9.72], "La11": [3.8, 10.83, 7.55], "La19": [6.61, 2.53, 9.22], "La41": [10.92, 2.09, 12.04], "O66": [5.13, 10.02, 9.33], "O67": [8.85, 0.77, 4.22], "O68": [4.73, 12.49, 6.11], "O80": [11.19, 2.25, 8.16], "O83": [8.93, 14.02, 11.16], "O84": [10.5, 4.51, 11.1], "O86": [5.14, 1.61, 10.91], "O89": [8.3, 10.05, 10.38], "O93": [10.45, 8.49, -0.08], "O95": [2.49, 6.65, 7.46], "O99": [7.15, 12.55, 9.1], "O100": [9.5, 12.55, 7.5], "O104": [12.19, 7.21, 9.45], "H106": [8.33, 13.52, -0.16]}}, {"charge": "0", "unpaired_electrons": 1, "carriers": "on or beside the defect", "formation_energy_in_hse06_ev": 0.59, "formation_energy_in_r2scan_ev": 0.6, "bonds_of_the_added_H": "O at 0.97 Å", "atoms_with_most_spin": [{"atom": "H106", "spin": 0.21}, {"atom": "La16", "spin": 0.15, "from_the_added_atom_angstrom": 3.5, "bonds": "O at 2.37, O at 2.41, O at 2.46, O at 2.50, O at 2.57, O at 2.58 Å"}, {"atom": "La15", "spin": 0.14, "from_the_added_atom_angstrom": 3.5, "bonds": "O at 2.32, O at 2.34, O at 2.35, O at 2.37, O at 2.42, O at 3.17 Å"}, {"atom": "La31", "spin": 0.1, "from_the_added_atom_angstrom": 5.0, "bonds": "O at 2.38, O at 2.42, O at 2.44, O at 2.46, O at 2.55, O at 2.56, O at 3.16 Å"}], "other_minima": [{"uncorrected_energy_over_this_in_hse06_ev": 0.09, "unpaired_electrons": 1, "carriers": "some trapped elsewhere in the film"}, {"uncorrected_energy_over_this_in_hse06_ev": 0.36, "unpaired_electrons": 1}], "unpaired_electrons_tried_in_either_method": [1], "starts": {"HSE06": 4, "r²SCAN": 27}, "largest_force_ev_per_angstrom": 0.032, "relaxed_positions_of_atoms_that_moved_over_0.15_angstrom": {"La2": [9.52, 11.9, 9.79], "La11": [3.82, 10.83, 7.57], "La15": [5.87, 11.64, 10.89], "La19": [6.64, 2.51, 9.22], "La21": [10.76, 6.17, 0.48], "La40": [7.2, 12.05, 6.76], "La41": [10.9, 2.09, 12.06], "O67": [8.85, 0.77, 4.29], "O68": [4.75, 12.49, 6.13], "O80": [11.24, 2.28, 8.16], "O83": [9.0, 14.09, 11.1], "O84": [10.5, 4.56, 11.11], "O86": [5.13, 1.62, 10.91], "O89": [8.36, 9.82, 10.18], "O93": [10.57, 8.48, -0.12], "O95": [2.5, 6.67, 7.44], "O99": [7.14, 12.52, 9.12], "O100": [9.51, 12.54, 7.57], "O104": [12.22, 7.13, 9.36], "H106": [8.39, 13.34, -0.33]}}, {"charge": "−1", "unpaired_electrons": 0, "lowest_of_the_charges_tried_at_fermi_levels": "above 3.19 eV", "formation_energy_in_hse06_ev": 3.12, "formation_energy_in_r2scan_ev": 2.3, "correction_included_in_hse06_ev": 0.06, "bonds_of_the_added_H": "La at 2.44, La at 2.56, La at 2.76, La at 2.78 Å", "other_minima": [{"uncorrected_energy_over_this_in_hse06_ev": 0.19, "unpaired_electrons": 0}, {"uncorrected_energy_over_this_in_hse06_ev": 1.91, "unpaired_electrons": 0}, {"uncorrected_energy_over_this_in_hse06_ev": 1.97, "unpaired_electrons": 0}], "unpaired_electrons_tried_in_either_method": [0], "starts": {"HSE06": 4, "r²SCAN": 19}, "largest_force_ev_per_angstrom": 0.008, "relaxed_positions_of_atoms_that_moved_over_0.15_angstrom": {"La2": [9.6, 11.78, 10.01], "O67": [8.92, 0.68, 4.59], "O81": [6.59, 4.17, 2.51], "O89": [8.31, 9.76, 10.1], "O90": [8.71, 4.06, 4.84], "O92": [10.26, 12.67, 1.83], "O93": [10.61, 8.46, -0.22], "O104": [11.81, 6.63, 9.96], "H106": [8.86, 10.62, 0.41]}}]}